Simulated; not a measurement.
{"formula": "TaCo3", "space_group": "Pm-3m", "property": "vacancy", "of": {"defect": "Co vacancy", "charge": 0}, "method": {"name": "r²SCAN supercell, relaxed in a fixed cell", "program": "dft", "known_error": "In 25 pure metals the vacancy's energy was 0.3 eV from the measured one on average and up to 1.1 eV off; no alloy or metallic compound was checked, and of magnetic compounds only two oxides, whose O vacancies were 0.3 and 0.9 eV too high."}, "notes": ["It is in a ferromagnetic supercell of 64 atoms that repeats every 10.2 Å.", "The values leave out spin–orbit coupling.", "The remaining notes are on the crystal's structure and ground state.", "A real form can lie above another if it is made at high pressure or temperature. DFT can also misrank two forms, as r²SCAN puts rutile above anatase, and hcp Co above bcc.", "r²SCAN puts the magnetic metals Cr, Fe and Co too low in energy beside many of their compounds, so one that has been made can seem unstable, most of all where that element is among its competing phases.", "r²SCAN can give a metal moments that are too large, or that the real one lacks, and can choose the wrong order."], "caution": "Some of these results are doubtful; see the notes after them.", "structure": {"cell": {"a": 3.619}, "sites": [["Ta", "1a", 0, 0, 0], ["Co", "3c", 0, 0.5, 0.5]], "relaxed_in": "r²SCAN", "starting_structure": "a measured one from the Crystallography Open Database"}, "values": {"formation_energy_with_its_atom_put_in_its_element_eV": 1.86, "the_same_with_no_atom_moved_eV": 1.99, "element_as": "ferromagnetic fcc Co (space group Fm-3m, lower in r²SCAN than its usual form)", "change_of_net_moment_muB": -1.1}, "ground_state": {"method": "r²SCAN", "program": "dft", "energy_above_hull_meV_per_atom": 28, "magnetic_order": "ferromagnetic"}, "notes_on_the_results": {"notes": ["Relaxing moves the nearest atoms: 4 Ta by 0.04 Å inwards; 8 Co by 0.01 Å inwards.", "A learned potential (PET-OMat) gave DFT its first guess, and found no other low minimum by pushing the atoms around this vacancy.", "The crystal lies above a mixture that has elemental Co, so Co's chemical potential in it may be above the element's, which would raise the energy by as much.", "The remaining notes are on the crystal's structure and ground state.", "Another structure of this formula, a measured one (COD 1538487) in space group R-3m, lies 7 meV per atom below the crystal."]}, "run_times": {"this_property": ["The learned potential PET-OMat, relaxations of a supercell with a vacancy (63 atoms, 1 defect position): 31 s on 16 vCPUs (AMD EPYC).", "r²SCAN relaxation in a fixed cell, 2 runs (3×3×3 k-mesh, spin-polarised): 59 s (64 atoms, 4 steps) and 86 s (63 atoms, 8 steps) on 16 vCPUs (AMD EPYC).", "r²SCAN single point, 2 runs (4 atoms, spin-polarised): 5 s (432 k-points) and 9 s (3,456 k-points) on 4 vCPUs (AMD EPYC).", "r²SCAN single point, 2 runs (63 atoms, spin-polarised): 41 s (3×3×3 k-mesh) and 2.4 min (6×6×6 k-mesh) on 16 vCPUs (AMD EPYC).", "Together these used 97 vCPU-minutes.", "Its runs, timed or not, include those on the perfect crystal, but not any shared ones behind its element's energy."]}}